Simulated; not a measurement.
{"formula": "SrSc4Pt5", "space_group": "P4/mmm", "property": "Bader charges", "method": {"name": "r²SCAN, with Bader's analysis of the density", "program": "our DFT code", "known_error": "In our tests on over 100 crystals, our DFT code's and VASP's mean charges of an element differed by 0.01 e in the median, and by about 0.3 e at most, in perchlorates, where our DFT code's match a calculation with all the electrons."}, "notes": ["Sites are numbered by element in the order of the structure's list, and are given only where an element's atoms differ by 0.05 e or more.", "A Bader charge is not an oxidation state: in a salt it's usually smaller, and in an alloy it also counts how the atoms share the space.", "Our own script averages the atoms' charges, and gives any maximum of the density on a bond between two like atoms of a non-metal or metalloid to those atoms.", "Electrons between the atoms, as in an electride, count as an atom's unless the density has a maximum there.", "The values leave out spin–orbit coupling."], "structure": {"cell": {"a": 3.335, "c": 17.026}, "sites": [["Sr", "1a", 0, 0, 0], ["Sc", "2g", 0, 0, 0.2151], ["Sc", "2g", 0, 0, 0.4058], ["Pt", "1d", 0.5, 0.5, 0.5], ["Pt", "2h", 0.5, 0.5, 0.1337], ["Pt", "2h", 0.5, 0.5, 0.3161]], "relaxed_in": "r²SCAN", "starting_structure": "a calculated one from the Alexandria database"}, "values": {"mean_charges_e": {"Sr": 1.31, "Sc": 1.68, "Pt": -1.61}, "charges_of_unlike_sites_e": {"Pt1": -1.65, "Pt2": -1.58, "Pt3": -1.61}, "mean_basin_volumes_Å3": {"Sr": 17.9, "Sc": 10.0, "Pt": 26.3}}, "ground_state": {"method": "r²SCAN", "program": "our DFT code", "energy_above_hull_meV_per_atom": 13, "magnetic_order": "none"}, "run_times": {"this_property": ["Our DFT code, r²SCAN single point with Bader charges (10 atoms, 484 k-points): 26 s on 4 vCPUs (AMD EPYC)."]}}